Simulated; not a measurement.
{"formula": "MnRh5", "space_group": "Amm2", "property": "plasma frequency and Fermi velocity", "method": {"name": "r²SCAN", "program": "The DFT code and BoltzTraP2 26.3.1", "known_error": "In our tests on 28 metals, its plasma frequencies missed the measured ones by 13% in the median and were mostly too high, most of all in the magnets Fe and FeSn, at 1.7 and 2.6 times the measured."}, "notes": ["BoltzTraP2 interpolated the bands from 2616 irreducible k-points. The sums over the Fermi surface are at 300 K, without spin–orbit coupling, averaged over magnetic domains. The plasma frequency is Drude's, unscreened. All electrons are taken to have one mean free path λ, which isn't calculated. Correlations that make electrons heavier are left out.", "These are the figures of the magnetic order that is given, and can change much with that order.", "The remaining notes are on the crystal's structure and ground state.", "r²SCAN can give a metal moments that are too large, or that the real one lacks, and can choose the wrong order."], "caution": "The crystal's structure or ground state is in some doubt; see the notes after the results.", "values": {"plasma_frequency_eV": 4.15, "rms_fermi_velocity_1e5_m_per_s": 2.57, "resistivity_times_mean_free_path_1e-16_ohm_m2": 8.02, "lowest_plasma_frequency_eV": 3.28, "highest_plasma_frequency_eV": 4.72, "resistivity_times_mean_free_path_along_best_axis_1e-16_ohm_m2": 6.67, "resistivity_times_mean_free_path_along_worst_axis_1e-16_ohm_m2": 12.2}, "structure": {"cell": {"a": 4.331, "b": 2.715, "c": 14.003}, "sites": [["Mn", "2a", 0, 0, 0], ["Rh", "2a", 0, 0, 0.3349], ["Rh", "2a", 0, 0, 0.6642], ["Rh", "2b", 0.5, 0, 0.1119], ["Rh", "2b", 0.5, 0, 0.4462], ["Rh", "2b", 0.5, 0, 0.7794]], "relaxed_in": "r²SCAN", "starting_structure": "a calculated one from the Alexandria database"}, "ground_state": {"method": "r²SCAN", "program": "dft", "energy_above_hull_meV_per_atom": 53, "magnetic_order": "antiferromagnetic"}, "notes_on_the_results": {"notes": ["The plasma frequency is 4.72 eV along b, 4.30 along a and 3.28 along c, with a root mean square of 4.15. On their own k-mesh, these sums have 1.36 states per eV and atom at the Fermi level.", "The resistivity times λ is 6.67 × 10⁻¹⁶ Ω m² along b, 7.05 along a and 12.2 along c, with a harmonic mean of 8.02.", "The remaining notes are on the crystal's structure and ground state.", "Another structure of this formula, one from Alexandria in space group Cmmm, lies 34 meV per atom below the crystal."]}, "run_times": {"this_property": ["r²SCAN single point with band energies, 15 runs (12 atoms, 540 k-points, spin-polarised): from 25 s (bands at 140 k-points) to 4.7 min (bands at 374 k-points) on 16 vCPUs, summing to 24 min.", "BoltzTraP2, band interpolation and Boltzmann transport, 4 runs (12 atoms, 28 bands): from 7 s (140 irreducible k-points) to 41 s (2,616 irreducible k-points) on 4 vCPUs (AMD EPYC), summing to 69 s.", "Together these used 6.5 vCPU-hours."]}}